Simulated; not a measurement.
{"formula": "Tl4SiS4", "space_group": "Cc", "property": "point defect", "of": {"defect": "Cl on S's site", "site": ["S", "4a", 0.3523, 0.3484, 0.6271]}, "method": {"name": "HSE06 supercell at one k-point, with the atoms held where r²SCAN+rVV10 left them after a search in PBEsol, and corrected for its size", "program": "VASP 6.6.1, with our DFT code for the band gap and the permittivities, and pydefect 0.10.1 for the correction"}, "notes": ["Charges from +3 to −1 were calculated, in a supercell of 54 atoms whose images lie 11.2 Å apart. There, at one mean-value k-point, away from Γ, VASP relaxed 18 defect structures with PBEsol, and then, with r²SCAN+rVV10, the best at each charge that the defect held. A relaxation stops, often at its first step in the second functional, once it is predicted to gain under 4 meV more in the first or 8 meV in the second, and that gain is counted. One that runs out of steps may have up to 50 meV left. The size correction (after Kumagai and Oba) uses a static permittivity of 20 to 35 by axis. Of three sites it is on the one that is lowest at a charge of +1, by 0.03 and 0.12 eV in PBEsol. Its other charges were started only there, and on another site its levels may differ. Of the four sites that S has, only three were calculated.", "Only the nearest neighbours are listed, so longer bonds may be left out.", "In such a compound of Tl, HSE06's gap may be too wide as well as too narrow, and the levels' depths err with it.", "The remaining notes are on the crystal's structure and ground state.", "The gap in r²SCAN+rVV10 is typically 20 to 30% too narrow, by our tests.", "With spin–orbit coupling a gap in r²SCAN+rVV10 is usually too narrow, so it needn't be nearer the real one than the gap without."], "caution": "Some of these results are doubtful; see the notes after them.", "structure": {"cell": {"a": 12.526, "b": 11.184, "c": 7.513, "beta": 112.79}, "sites": [["Tl", "4a", 0, -0.0022, 0], ["Tl", "4a", 0.0902, 0.2909, 0.4738], ["Tl", "4a", 0.1625, 0.374, 0.9953], ["Tl", "4a", 0.2967, 0.1133, 0.9042], ["Si", "4a", 0.3731, 0.2102, 0.4487], ["S", "4a", 0.2066, 0.1475, 0.2644], ["S", "4a", 0.3523, 0.3484, 0.6271], ["S", "4a", 0.456, 0.2779, 0.2709], ["S", "4a", 0.4693, 0.0641, 0.6211]], "relaxed_in": "r²SCAN+rVV10", "starting_structure": "a calculated one from the Materials Project"}, "values": {"host_band_gap_eV": 2.44, "stable_charges": null, "transition_levels": [{"charges": "+1/-1", "above_valence_band_eV": null, "below_conduction_band_eV": null}]}, "ground_state": {"method": "r²SCAN+rVV10", "program": "our DFT code", "energy_above_hull_meV_per_atom": 0, "magnetic_order": "none"}, "notes_on_the_results": {"notes": ["VASP then ran HSE06 on two of the defect's structures and on the perfect cell, with the atoms held. Those are the states that were stable in r²SCAN or might become so, and the hybrid hasn't tested any other charge. The valence-band top is the perfect cell's highest level, moved by r²SCAN's step from its k-point to the true top, and the gap of 2.4 eV is HSE06's by our DFT code. These values leave out spin–orbit coupling, which narrows the ground state's gap by 0.27 eV.", "As the Fermi level rises through the gap, the defect's charge seems to go from +1 to −1. (+1/−1) isn't settled: at a charge of 0, the search for a trapped electron found only one that has at most a quarter of its orbital on any one atom, and whose depth this method can't give. Such a carrier can still be a small polaron that one atom shares with its neighbours. By r²SCAN or r²SCAN+rVV10, with the self-interaction taken out, most that we examined had over two thirds of their orbital on seven atoms. Whatever that state's energy, the charges +1 and −1 cross 1.96 eV above the valence-band top and 0.49 eV below the conduction-band bottom, so the donor level is at least that deep. The charge of −1 may not be stable at all, since the state at a charge of 0 may lie lower.", "Counting from the valence-band top, the study from r²SCAN+rVV10's energies, in the same gap, has (+1/−1) unsettled at 1.85 eV.", "At a charge of +1, it has 1 Si at 2.18 Å, where S had 1 Si at 2.13 Å. At a charge of −1, it has 6 Tl at 2.94 to 3.54 Å, where S had 1 Si at 2.13 Å and 3 Tl at 2.94 to 3.59 Å (of which 1 Si is now 3.88 Å away), and lies 1.7 Å off the site."], "on_the_method": {"known_error": "Twenty donors' levels were 0.13 eV from measured ones on average, but the eight deeper than 0.1 eV were 0.3 off and the worst 1.2."}}, "run_times": {"this_property": ["Our DFT code, r²SCAN single point (18 atoms, 24 k-points): 22 s on 4 vCPUs (AMD EPYC).", "Our DFT code, r²SCAN single point (18 atoms, 80 k-points): 15 s on 16 vCPUs (AMD EPYC).", "Our DFT code, r²SCAN single point with band energies, 3 runs (18 atoms, 24 k-points): from 13 s (bands at 27 k-points) to 25 s (bands at 68 k-points) on 16 vCPUs (AMD EPYC), summing to 58 s.", "Our DFT code, HSE06 single point with band energies (18 atoms, 3×3×3 k-mesh, bands at 3 k-points): 2.0 min on 16 vCPUs (AMD EPYC).", "Our DFT code, r²SCAN single point with band energies (18 atoms, 36 k-points, bands at 4 k-points): 28 s on 4 vCPUs (Intel Xeon).", "Our DFT code, r²SCAN DFPT Γ-point phonons, permittivity and Born charges with their ground state (18 atoms, 36 k-points, further k-points of its own for the field's response): 93 s on 16 vCPUs (Intel Xeon).", "Our DFT code, r²SCAN DFPT Γ-point phonons with their ground state (18 atoms, 120 k-points): 92 s on 16 vCPUs (AMD EPYC).", "pydefect, finite-size charge corrections, 22 runs: 2 to 4 s each on 4 vCPUs, summing to 54 s.", "Its runs, timed or not, include those on the perfect crystal, and the semilocal search for the defect's structures."]}}